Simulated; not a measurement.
{"formula": "Sc6RhIn5", "space_group": "Cmmm", "property": "plasma frequency and Fermi velocity", "method": {"name": "r²SCAN", "program": "The DFT code and BoltzTraP2 26.3.1", "known_error": "In our tests on 28 metals, its plasma frequencies missed the measured ones by 13% in the median and were mostly too high, most of all in the magnets Fe and FeSn, at 1.7 and 2.6 times the measured."}, "notes": ["BoltzTraP2 interpolated the bands from 2498 irreducible k-points. The sums over the Fermi surface are at 300 K, without spin–orbit coupling. The plasma frequency is Drude's, unscreened. All electrons are taken to have one mean free path λ, which isn't calculated. Correlations that make electrons heavier are left out."], "values": {"plasma_frequency_eV": 2.13, "rms_fermi_velocity_1e5_m_per_s": 2.69, "resistivity_times_mean_free_path_1e-16_ohm_m2": 34.2, "lowest_plasma_frequency_eV": 1.89, "highest_plasma_frequency_eV": 2.26, "resistivity_times_mean_free_path_along_best_axis_1e-16_ohm_m2": 28.9, "resistivity_times_mean_free_path_along_worst_axis_1e-16_ohm_m2": 45.2}, "structure": {"cell": {"a": 4.984, "b": 14.886, "c": 6.893}, "sites": [["Sc", "4k", 0, 0, 0.2388], ["Sc", "8n", 0, 0.3435, 0.2389], ["Rh", "2b", 0.5, 0, 0], ["In", "2c", 0.5, 0, 0.5], ["In", "4i", 0, 0.1691, 0], ["In", "4j", 0, 0.1735, 0.5]], "relaxed_in": "r²SCAN", "starting_structure": "a calculated one from the Alexandria database"}, "ground_state": {"method": "r²SCAN", "program": "dft", "energy_above_hull_meV_per_atom": 71, "magnetic_order": "none"}, "notes_on_the_results": {"notes": ["The plasma frequency is 2.26 eV along a, 2.21 along c and 1.89 along b, with a root mean square of 2.13. On their own k-mesh, these sums have 0.51 states per eV and atom at the Fermi level.", "The resistivity times λ is 28.9 × 10⁻¹⁶ Ω m² along c, 32.1 along a and 45.2 along b, with a harmonic mean of 34.2."]}, "run_times": {"this_property": ["r²SCAN single point with band energies, 10 runs (12 atoms, 200 k-points): from 6 s (bands at 70 k-points) to 44 s (bands at 1,249 k-points) on 16 vCPUs, summing to 3.8 min.", "BoltzTraP2, band interpolation and Boltzmann transport, 5 runs (12 atoms, 8 bands): from 3 s (70 irreducible k-points) to 34 s (2,498 irreducible k-points) on 4 vCPUs (AMD EPYC), summing to 51 s.", "Together these used 63 vCPU-minutes."]}}